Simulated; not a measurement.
{"formula": "ScPO4", "space_group": "I4_1/amd", "property": "the optical frequencies, with the atoms that move in each", "method": {"name": "lattice dynamics at Γ, starting from the crystal as relaxed in revPBE", "program": "our DFT code", "run_in": "revPBE", "as_run": ["Our DFT code calculated the vibrations at Γ by perturbation theory in revPBE, for the relaxed crystal."], "in_general": "The harmonic frequencies at the zone centre of the primitive cell are calculated in the ground state's own method and magnetic order, for a metal or an insulator. They leave out the longitudinal shift, anharmonicity and the rest of the zone, so they can't show that a crystal is stable. Against 15 or more crystals' measurements, r²SCAN's and HSE06's highest frequency was typically 2 or 3% off, more if soft. Our DFT code gives the force constants, or VASP the forces on displaced atoms, from which our own scripts take them. The scripts impose the crystal's symmetry and the acoustic sum rule, and find the modes."}, "notes": ["Our DFT code calculated the vibrations at Γ by perturbation theory in revPBE, for the relaxed crystal."], "structure": {"origin_choice": 2, "cell": {"a": 6.744, "c": 5.839}, "sites": [["Sc", "4a", 0, 0.75, 0.125], ["P", "4b", 0, 0.25, 0.375], ["O", "16h", 0, 0.072, 0.2048]], "relaxed_in": "revPBE", "starting_structure": "a measured one from the Crystallography Open Database"}, "values": {"lowest_optical_vibration_at_Γ_in_cm⁻¹": 130, "highest_vibration_at_Γ_without_the_longitudinal_shift_in_cm⁻¹": 1018}, "notes_on_the_results": {"notes": ["Optical vibrations at Γ in cm⁻¹, each with the element that has the largest share of its kinetic energy: 130 (100% O), 181 (×2, 87% O), 215 (90% Sc), 218 (×2, 59% Sc), 225 (×2, 68% Sc), 244 (100% O), 266 (×2, 50% O), 298 (60% Sc), 302 (100% O), 322 (67% O), 327 (×2, 99% O), 405 (100% O), 452 (100% O), 475 (×2, 73% O), 533 (100% O), 553 (×2, 79% O), 606 (60% O), 627 (69% O), 925 (×2, 57% O), 933 (100% O), 954 (100% O), 972 (×2, 59% O), 1010 (54% O), 1018 (61% O). In a polar crystal these are the transverse frequencies.", "Each element's frequency in cm⁻¹, if one of its atoms moved in every primitive cell, all in step, with the other atoms held, as a root mean square over sites and directions: Sc 244, P 695 and O 566. The root mean square of all the frequencies at Γ, with the three acoustic ones as zero, is 551 cm⁻¹."]}, "run_times": {"this_calculation": ["Our DFT code, revPBE DFPT Γ-point phonons with their ground state (12 atoms, 4×4×4 k-mesh): 16 s on 4 vCPUs (AMD EPYC)."]}}